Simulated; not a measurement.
{"formula": "ScIrGa3", "space_group": "Pm-3m", "property": "Mössbauer parameters", "of": {"nucleus": "193Ir"}, "method": {"name": "r²SCAN", "program": "dft", "known_error": "These runs use's own PAW data, which differ from the ground state's."}, "notes": ["Spin–orbit coupling is left out, which can move the gradients at and beside Ir. In our tests it moved some heavy elements' by next to nothing, and Bi's in Bi₂Se₃ by over half."], "values": {"sites": {"Ir": {"isomer_shift_mm_per_s": -0.26, "quadrupole_splitting_mm_per_s": 0.93, "Vzz_1e21_V_per_m2": 6.05, "asymmetry": 0, "Vzz_axis": "along ⟨100⟩"}}}, "structure": {"cell": {"a": 6.228}, "sites": [["Sc", "3c", 0, 0.5, 0.5], ["Ir", "3d", 0.5, 0, 0], ["Ga", "1b", 0.5, 0.5, 0.5], ["Ga", "8g", 0.2181, 0.2181, 0.2181]], "relaxed_in": "r²SCAN", "starting_structure": "a calculated one from the Alexandria database"}, "ground_state": {"method": "r²SCAN", "program": "dft", "energy_above_hull_meV_per_atom": 20, "magnetic_order": "none"}, "notes_on_the_results": {"notes": ["The parameters are for atoms at rest. Velocities are for the γ ray of 73 keV. The splitting has the sign of eQVzz, for the ground level's tabulated quadrupole moment Q of +751 mb (Stone, IAEA, INDC(NDS)-0833, 2021).", "By Löwdin's projections in the DFT code, Ir's d orbitals hold 8.10 electrons, and dxy + dx²−y² − (dxz + dyz)/2 − dz² is +0.13, with z along the axis of Vzz. These counts move charge from anions to cations, so they compare only between sites with like neighbours, and to about 0.03 electron. A positive imbalance makes Vzz more positive, but uneven p orbitals, which aren't counted, often outweigh it.", "The isomer shift is against Ir metal, from the density at the nucleus by a straight line that is fitted to the measured shifts of 7 sites. So few sites make the known error itself unsure, and five of them are complex ions, which we calculated in salts of our own choice."]}, "run_times": {"this_property": ["r²SCAN single point with electric field gradients (15 atoms, 864 k-points): 18 s on 4 vCPUs (Intel Xeon).", "r²SCAN single point with electric field gradients on a coarser k-mesh as a check (15 atoms, 500 k-points): 11 s on 4 vCPUs (Intel Xeon).", "r²SCAN single point (15 atoms, 500 k-points): 30 s on 4 vCPUs (AMD EPYC).", "Together these used 3.9 vCPU-minutes."]}}